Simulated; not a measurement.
{"formula": "MgHf2In5", "space_group": "Pbam", "property": "electric field gradients and quadrupole couplings", "method": {"name": "r²SCAN", "program": "dft", "known_error": "In our tests on 74 crystals, 83 quadrupole couplings of various elements lay typically 10% from the measured ones, and within 25% four times in five, though small ones can be far off."}, "notes": ["The gradients are for atoms at rest. Vzz is the tensor's principal value of largest size. A coupling is the size of eQVzz/h, for the isotope's tabulated quadrupole moment Q (Stone, IAEA, INDC(NDS)-0833, 2021). A site's number counts its element's sites in the structure's order.", "Spin–orbit coupling is left out, which can move the gradients at and beside Hf and In. In our tests it moved some heavy elements' by next to nothing, and Bi's in Bi₂Se₃ by over half."], "caution": "Some of these results are doubtful; see the notes after them.", "values": {"sites": {"Mg": {"Vzz_1e21_V_per_m2": 1.12, "asymmetry": 0.28, "isotope": "25Mg", "quadrupole_coupling_size_MHz": 5.39, "highest_NQR_line_MHz": 1.59}, "Hf": {"Vzz_1e21_V_per_m2": 1.04, "asymmetry": 0.49, "isotope": "177Hf", "quadrupole_coupling_size_MHz": 85.0, "highest_NQR_line_MHz": 17.8}, "In1": {"Vzz_1e21_V_per_m2": 14.5, "asymmetry": 0.32, "Vzz_axis": "at 53° to its shortest bond (to Mg)", "isotope": "115In", "quadrupole_coupling_size_MHz": 270, "highest_NQR_line_MHz": 44.6}, "In2": {"Vzz_1e21_V_per_m2": 14.0, "asymmetry": 0.14, "Vzz_axis": "at 48° to its shortest bond (to Mg)", "isotope": "115In", "quadrupole_coupling_size_MHz": 260, "highest_NQR_line_MHz": 43.3}, "In3": {"Vzz_1e21_V_per_m2": 12.4, "asymmetry": 0.29, "Vzz_axis": "along c", "isotope": "115In", "quadrupole_coupling_size_MHz": 231, "highest_NQR_line_MHz": 38.2}}}, "structure": {"cell": {"a": 6.228, "b": 12.495, "c": 4.443}, "sites": [["Mg", "2a", 0, 0, 0], ["Hf", "4h", 0.2314, 0.3689, 0.5], ["In", "2c", 0, 0.5, 0], ["In", "4g", 0.0127, 0.7549, 0], ["In", "4h", 0.2323, 0.1173, 0.5]], "relaxed_in": "r²SCAN", "starting_structure": "a calculated one from the Alexandria database"}, "ground_state": {"method": "r²SCAN", "program": "dft", "energy_above_hull_meV_per_atom": 49, "magnetic_order": "none"}, "notes_on_the_results": {"notes": ["By Löwdin's projections, In1's p orbital along the axis of Vzz holds 0.62 electrons, and the two across it 0.85 each on average; In2's p orbital along the axis of Vzz holds 0.61 electrons, and the two across it 0.81 each on average; In3's p orbital along the axis of Vzz holds 0.67 electrons, and the two across it 0.84 each on average. These counts move charge from anions to cations, so they compare only between sites with like neighbours, and to about 0.03 electron. In our tests such counts followed large changes of a gradient, but not always those of about 10%.", "At Mg and Hf, a coarser mesh of k-points may change the gradient by up to a quarter, or by 0.04 × 10²¹ V/m² where it is small."]}, "run_times": {"this_property": ["r²SCAN single point with electric field gradients, 2 runs (16 atoms): 25 s (560 k-points) and 40 s (252 k-points) on 16 vCPUs (Intel Xeon).", "r²SCAN single point (16 atoms, 252 k-points): 34 s on 16 vCPUs (Intel Xeon).", "Together these used 26 vCPU-minutes."]}}